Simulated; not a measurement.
{"material": "amorphous In₁₉Sn₁₁Se₇₀", "family": "infrared chalcogenide glasses", "design": {"base": "Se", "second": "Sn", "second_percent": 11, "third": "In", "third_percent": 19, "fourth": null, "fourth_percent": 0}, "nominal_atomic_percent": {"In": 19.0, "Se": 70.0, "Sn": 11.0}, "method": "One cell of this glass, which learned potentials quenched from the melt and DFT then relaxed. One cell's values scatter about the glass's. The melts were cooled under a load, which was chosen to bring six trial glasses near their measured densities. So fast a quench leaves more disorder than a real glass has, and the composition may really crystallise or unmix. VASP then calculated the cells in r²SCAN+rVV10 at one k-point, without spin. A cell counts as relaxed if no force is over 0.15 eV/Å. A learned potential proposes how the ions follow a strain or a field, and directions in which it slides are pinned. That can leave one cell's modulus a fifth too high. The moduli are Voigt's averages, an upper bound. Neighbours are counted within 0.4 Å of the sum of their covalent radii but not across four-membered rings, and their means are over the atoms. The mean bond length averages each kind of bond's median. The formation energy is from the elements' crystals and molecules, whose runs had their own cutoff and k-meshes, with no correction. The electrons' responses are plain r²SCAN's. The spectrum is of independent electrons on a finer mesh, with the empty bands raised by HSE06's shift. Tauc's line is fitted where α is 100,000 to 400,000 per cm. The index is at 1550 nm, from that spectrum alone. The index leaves out the defects' absorption, below the Tauc gap or under 0.25 eV in r²SCAN. A nearly gapless cell's index can be a fifth from the others'.", "check_against_measurements": {"summary": "Against measurements on chalcogenide films and glasses, this method's mean error, and its root-mean-square error in a change, were: density 3% low and 4% (32 cases, and 1 with no value); Young's modulus 14% low and 20% (32 cases); index 7% high and 11% (18 cases); dielectric constant κ 4% high and 24% (8 cases, and 2 with no value); Tauc gap 22% low and 29% (27 cases). Over amorphous materials of all sorts, they were 1% high and 2% for 50 bond lengths, and 1% high and 13% for 53 coordination numbers. Between like materials the Tauc gap did no better than predicting no change. There were too few cases to judge dielectric constant κ. No formation energy or thermal conductivity was compared.", "properties": {"density": {"bar": "met", "least_change_taken_as_resolved": "10%"}, "Young's modulus": {"bar": "missed, with an error in a change of 20%, against a bar of 13% and 44% for predicting no change", "least_change_taken_as_resolved": "22%"}, "refractive index": {"bar": "missed, with an error in a change of 11%, against a bar of 3.5% and 22% for predicting no change", "least_change_taken_as_resolved": "13%"}, "mean bond length": {"bar": "missed, with an error in a change of 2.7% among films, against a bar of 2% and 22% for predicting no change", "least_change_taken_as_resolved": "4%"}, "mean coordination number": {"bar": "missed, with an error in a change of 13% (15% among films), against a bar of 10% and 69% for predicting no change", "least_change_taken_as_resolved": "17%"}}, "failed": {"Tauc gap, between like materials": "an error in a change of 29%, against a bar of 9% and 24% for predicting no change"}}, "atoms_in_the_cell": {"In": 20, "Se": 72, "Sn": 11}, "density_g_per_cm3": 5.31, "youngs_modulus_gpa": 28.56, "mean_coordination": 3.243, "mean_bond_length_angstrom": 2.656, "formation_energy_ev_per_atom": -0.344, "bulk_modulus_gpa": 21.713, "shear_modulus_gpa": 11.149, "failures": [], "structure_from_the_learned_potential": {"cubic_cell_side_angstrom": 14.184, "positions_angstrom": {"In": [[3.06, 11.951, 3.606], [11.22, 0.969, 12.516], [8.325, 6.889, 6.989], [2.938, 4.524, 7.106], [14.183, 2.352, 5.283], [0.289, 2.15, 0.11], [0.486, 6.934, 5.436], [6.421, 0.421, 3.124], [6.317, 6.67, 0.131], [8.067, 13.979, 10.54], [3.448, 2.227, 3.545], [8.229, 9.098, 2.236], [13.357, 3.767, 8.648], [9.649, 5.215, 1.166], [0.687, 8.809, 2.057], [2.665, 4.878, 1.106], [13.768, 10.822, 4.982], [2.548, 3.512, 11.696], [0.416, 12.796, 7.803], [7.703, 12.9, 0.062]], "Se": [[13.004, 8.452, 9.448], [10.509, 4.215, 4.517], [8.473, 2.648, 6.569], [3.751, 9.496, 6.831], [13.348, 12.28, 10.352], [8.915, 1.845, 11.802], [5.405, 4.871, 7.911], [0.28, 6.501, 9.587], [13.519, 9.921, 12.857], [8.761, 3.723, 3.028], [7.253, 6.97, 10.314], [10.675, 1.097, 4.86], [2.661, 1.212, 12.955], [1.978, 11.152, 1.328], [6.071, 10.667, 9.416], [10.749, 6.173, 9.348], [5.432, 0.144, 10.627], [8.002, 1.034, 1.153], [1.757, 9.282, 4.554], [2.481, 2.029, 6.009], [9.919, 6.456, 4.909], [12.031, 8.683, 11.556], [9.095, 9.152, 7.946], [11.858, 13.059, 13.986], [13.443, 1.212, 7.694], [4.911, 3.74, 1.721], [5.078, 8.646, 8.612], [9.931, 2.446, 8.352], [7.86, 4.782, 13.445], [13.433, 1.995, 11.512], [9.239, 11.377, 1.451], [14.133, 13.561, 14.136], [8.533, 11.85, 11.958], [2.722, 5.521, 4.715], [4.832, 4.741, 11.482], [10.339, 7.759, 1.319], [0.933, 4.673, 13.355], [6.294, 5.727, 5.888], [12.669, 8.631, 6.136], [8.601, 5.217, 9.12], [12.763, 0.659, 3.914], [2.142, 10.556, 8.339], [11.824, 4.504, 10.58], [12.161, 11.964, 6.886], [7.589, 8.824, 13.454], [0.614, 8.167, 13.671], [1.126, 3.09, 2.519], [11.821, 2.373, 0.653], [1.159, 12.963, 5.094], [7.768, 13.165, 4.792], [3.994, 14.148, 2.305], [2.152, 0.127, 9.221], [5.893, 2.303, 4.837], [6.677, 7.06, 2.675], [3.054, 7.368, 1.829], [2.645, 11.635, 11.547], [1.726, 3.475, 9.244], [9.312, 9.622, 4.66], [8.784, 8.682, 10.269], [11.285, 13.342, 10.054], [3.514, 9.51, 12.113], [8.434, 13.26, 8.077], [13.525, 6.606, 3.002], [1.784, 7.05, 7.89], [11.832, 4.62, 14.151], [5.309, 10.642, 3.503], [13.208, 4.626, 6.187], [4.723, 13.151, 6.768], [5.555, 2.016, 9.135], [4.108, 6.417, 13.007], [5.217, 12.402, 13.732], [12.659, 10.433, 2.63]], "Sn": [[4.383, 7.736, 4.283], [4.224, 9.884, 0.786], [0.77, 14.1, 11.564], [6.242, 2.559, 13.647], [11.044, 0.21, 7.441], [6.112, 10.519, 12.171], [10.209, 12.176, 3.881], [6.443, 11.097, 5.95], [6.639, 0.824, 7.007], [3.915, 12.378, 9.284], [11.59, 8.241, 3.716]]}}, "structure_relaxed_by_dft": {"cubic_cell_side_angstrom": 14.268, "positions_angstrom": {"In": [[3.141, 12.021, 3.594], [11.231, 1.114, 12.847], [8.377, 6.899, 6.879], [2.914, 4.582, 7.084], [0.057, 2.254, 5.249], [0.297, 2.194, 0.058], [0.556, 7.012, 5.38], [6.439, 0.549, 3.11], [6.077, 6.13, 0.643], [8.21, 13.84, 10.566], [3.46, 2.319, 3.609], [8.15, 9.215, 2.393], [13.447, 3.838, 8.617], [9.729, 5.262, 1.256], [0.718, 8.944, 2.035], [2.646, 5.03, 0.976], [13.912, 10.959, 4.953], [2.543, 3.481, 11.753], [0.39, 12.89, 7.849], [7.744, 12.894, 0.191]], "Se": [[13.006, 8.417, 9.439], [10.72, 4.251, 4.533], [8.525, 2.648, 6.57], [3.706, 9.615, 6.831], [13.238, 12.357, 10.356], [8.941, 1.768, 11.797], [5.376, 4.901, 7.961], [0.235, 6.486, 9.524], [13.696, 9.981, 12.814], [8.798, 3.921, 3.229], [7.218, 7.013, 10.422], [10.806, 1.118, 4.743], [2.581, 1.16, 13.029], [2.021, 11.302, 1.269], [6.047, 10.733, 9.385], [10.689, 6.122, 9.355], [5.541, 0.051, 10.732], [8.078, 1.036, 1.128], [1.839, 9.412, 4.513], [2.534, 2.052, 6.076], [10.608, 6.418, 5.489], [12.219, 8.604, 11.623], [9.04, 9.192, 7.991], [11.842, 13.055, 13.9], [13.582, 1.226, 7.681], [4.89, 3.761, 1.454], [4.981, 8.748, 8.632], [9.947, 2.272, 8.352], [7.958, 4.901, 13.572], [13.424, 1.995, 11.626], [9.385, 11.378, 1.446], [14.101, 13.571, 14.202], [8.638, 11.778, 12.139], [2.829, 5.601, 4.629], [4.885, 4.628, 11.57], [10.291, 7.845, 1.452], [0.886, 4.723, 13.349], [6.229, 5.797, 5.926], [12.85, 8.741, 6.156], [8.519, 5.237, 9.066], [12.906, 0.518, 3.901], [2.115, 10.684, 8.407], [11.809, 4.441, 10.548], [12.229, 12.021, 6.828], [6.734, 8.904, 14.264], [0.822, 8.339, 13.693], [1.189, 3.192, 2.481], [11.933, 2.469, 0.84], [1.265, 13.072, 5.116], [7.744, 13.192, 4.643], [3.993, 0.028, 2.338], [2.112, 0.109, 9.365], [5.897, 2.455, 4.799], [6.822, 6.994, 3.041], [3.255, 7.574, 1.776], [2.718, 11.64, 11.735], [1.722, 3.504, 9.285], [9.348, 9.742, 4.761], [8.81, 8.633, 10.327], [11.34, 13.662, 9.979], [3.56, 9.542, 12.305], [8.378, 13.306, 7.99], [13.628, 6.745, 2.969], [1.802, 7.091, 7.872], [11.905, 4.677, 0.012], [5.392, 10.619, 3.155], [13.441, 4.586, 6.108], [4.73, 13.297, 6.832], [5.622, 1.977, 9.301], [4.239, 6.397, 13.007], [5.243, 12.443, 13.827], [12.747, 10.519, 2.621]], "Sn": [[4.471, 7.824, 4.387], [4.299, 10.056, 0.797], [0.621, 14.131, 11.646], [6.522, 2.544, 13.467], [11.224, 0.219, 7.274], [6.215, 10.55, 12.225], [10.252, 12.236, 3.893], [6.744, 11.431, 6.477], [6.597, 0.943, 7.047], [3.906, 12.475, 9.366], [11.602, 8.343, 3.766]]}}, "run_times": ["melt and quench on a learned NEP in LAMMPS, and an anneal on PET-MAD-S 1.6, 6 runs (97 to 103 atoms): 924 to 1,464 s each on 4 vCPUs (AMD EPYC, Intel Xeon).", "r²SCAN+rVV10 relaxation in VASP, 5 runs (97 to 103 atoms): 467 to 1,951 s each on 16 vCPUs (AMD EPYC, Intel Xeon).", "r²SCAN response to a field in VASP, 3 runs (97 to 103 atoms): 1,079 to 3,665 s each on 16 vCPUs (AMD EPYC, Intel Xeon).", "r²SCAN+rVV10 force constants in VASP, 3 runs (97 to 103 atoms): 561 to 1,025 s each on 16 vCPUs (AMD EPYC, Intel Xeon).", "r²SCAN+rVV10 elastic constants in VASP, 5 runs (97 to 103 atoms): 661 to 1,818 s each on 16 vCPUs (AMD EPYC, Intel Xeon).", "HSE06 levels in VASP, 3 runs (97 to 103 atoms): 171 to 343 s each on 16 vCPUs (AMD EPYC, Intel Xeon).", "r²SCAN optical spectrum in VASP, 3 runs (97 to 103 atoms): 387 to 706 s each on 16 vCPUs (AMD EPYC, Intel Xeon)."]}